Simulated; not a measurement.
{"series": "A free film of a compound in the phase polar orthorhombic (Pca2₁) with (001) faces, 6 layers of cations thick, at its crystal's own lattice, with 1 × (F⁻ added on the polarisation's positive face and H⁺ added on its negative one) in the cell", "what_changes": "the compound", "about": "These values are gathered from the members' own records, and the series may have further members that aren't given here. A pair of members is compared in the methods that have both. The methods disagree on it if two put it in opposite orders, each by more than any stated margin, and it's otherwise too close to tell if one is within that margin. Signs are counted likewise. A percentage is null where the mean size is within the margin. Agreement between methods doesn't show that they're right.", "quantities": [{"quantity": "the mean surface energy of its two faces, against free HF at 0 K, in J/m²", "methods_and_checks": ["Single points, in VASP unless another code is named, on r²SCAN+rVV10 structures that the learned potential PET-MAD searched, at 0 K with static nuclei. One-shot HSE06 is HSE06's energy and levels on r²SCAN+rVV10's orbitals, without self-consistency. It hasn't been checked against measurements. A search with twice the effort, from another seed, found a lower form, by over 0.02 J/m², in 3 of 34 films with an ending or moved ions that keep their phase. The largest gain was 0.09 J/m², or 8% of their mean surface energy. The records give the forms so found, but a film with no such start may have missed as much."], "members": [{"member": "HfO2", "r²SCAN+rVV10": 1.489, "r²SCAN": 1.28, "PBEsol": 1.21, "LDA": 1.328, "one-shot HSE06": 1.198, "HSE06": 1.194}, {"member": "ZrO2", "r²SCAN+rVV10": 1.321, "r²SCAN": 1.129, "PBEsol": 1.077, "LDA": 1.198, "one-shot HSE06": 1.076, "HSE06": 1.074}, {"member": "Hf0.5Zr0.5O2", "r²SCAN+rVV10": 1.386, "r²SCAN": 1.185, "PBEsol": 1.129, "LDA": 1.253, "one-shot HSE06": 1.119, "HSE06": 1.117}], "agreement": {"margin": 0.02, "all methods": {"on_each_member's_sign": {"agree": 3, "disagree": 0}, "on_each_pair's_order": {"agree": 3, "disagree": 0}}, "r²SCAN against r²SCAN+rVV10": {"on_each_member's_sign": {"agree": 3, "disagree": 0}, "on_each_pair's_order": {"agree": 3, "disagree": 0}, "mean_difference": -0.201, "mean_absolute_difference_as_percent_of_the_mean_size": 14.3, "mean_absolute_difference_in_changes_between_members_as_percent_of_their_mean_size": 10.1}, "PBEsol against r²SCAN+rVV10": {"on_each_member's_sign": {"agree": 3, "disagree": 0}, "on_each_pair's_order": {"agree": 3, "disagree": 0}, "mean_difference": -0.26, "mean_absolute_difference_as_percent_of_the_mean_size": 18.6, "mean_absolute_difference_in_changes_between_members_as_percent_of_their_mean_size": 20.8}, "LDA against r²SCAN+rVV10": {"on_each_member's_sign": {"agree": 3, "disagree": 0}, "on_each_pair's_order": {"agree": 3, "disagree": 0}, "mean_difference": -0.139, "mean_absolute_difference_as_percent_of_the_mean_size": 9.9, "mean_absolute_difference_in_changes_between_members_as_percent_of_their_mean_size": 22.6}, "one-shot HSE06 against r²SCAN+rVV10": {"on_each_member's_sign": {"agree": 3, "disagree": 0}, "on_each_pair's_order": {"agree": 3, "disagree": 0}, "mean_difference": -0.268, "mean_absolute_difference_as_percent_of_the_mean_size": 19.1, "mean_absolute_difference_in_changes_between_members_as_percent_of_their_mean_size": 27.4}, "HSE06 against r²SCAN+rVV10": {"on_each_member's_sign": {"agree": 3, "disagree": 0}, "on_each_pair's_order": {"agree": 3, "disagree": 0}, "mean_difference": -0.27, "mean_absolute_difference_as_percent_of_the_mean_size": 19.3, "mean_absolute_difference_in_changes_between_members_as_percent_of_their_mean_size": 28.6}}}, {"quantity": "the film's energy over the compound's usual crystal, against free HF at 0 K, in meV per cation", "methods_and_checks": ["Single points, in VASP unless another code is named, on r²SCAN+rVV10 structures that the learned potential PET-MAD searched, at 0 K with static nuclei. One-shot HSE06 is HSE06's energy and levels on r²SCAN+rVV10's orbitals, without self-consistency. It hasn't been checked against measurements. A search with twice the effort, from another seed, found a lower form, by over 0.02 J/m², in 3 of 34 films with an ending or moved ions that keep their phase. The largest gain was 0.09 J/m², or 8% of their mean surface energy. The records give the forms so found, but a film with no such start may have missed as much."], "members": [{"member": "HfO2", "r²SCAN+rVV10": 450.6, "r²SCAN": 410.5, "PBEsol": 389.8, "LDA": 410.6, "one-shot HSE06": 398.5, "HSE06": 397.9}, {"member": "ZrO2", "r²SCAN+rVV10": 401.5, "r²SCAN": 363.5, "PBEsol": 351.3, "LDA": 372.8, "one-shot HSE06": 361.1, "HSE06": 360.8}, {"member": "Hf0.5Zr0.5O2", "r²SCAN+rVV10": 420.6, "r²SCAN": 381.4, "PBEsol": 366.2, "LDA": 388.5, "one-shot HSE06": 374.6, "HSE06": 374.3}], "agreement": {"margin": 3.0, "all methods": {"on_each_member's_sign": {"agree": 3, "disagree": 0}, "on_each_pair's_order": {"agree": 3, "disagree": 0}}, "r²SCAN against r²SCAN+rVV10": {"on_each_member's_sign": {"agree": 3, "disagree": 0}, "on_each_pair's_order": {"agree": 3, "disagree": 0}, "mean_difference": -39.1, "mean_absolute_difference_as_percent_of_the_mean_size": 9.2, "mean_absolute_difference_in_changes_between_members_as_percent_of_their_mean_size": 4.3}, "PBEsol against r²SCAN+rVV10": {"on_each_member's_sign": {"agree": 3, "disagree": 0}, "on_each_pair's_order": {"agree": 3, "disagree": 0}, "mean_difference": -55.1, "mean_absolute_difference_as_percent_of_the_mean_size": 13.0, "mean_absolute_difference_in_changes_between_members_as_percent_of_their_mean_size": 21.6}, "LDA against r²SCAN+rVV10": {"on_each_member's_sign": {"agree": 3, "disagree": 0}, "on_each_pair's_order": {"agree": 3, "disagree": 0}, "mean_difference": -33.6, "mean_absolute_difference_as_percent_of_the_mean_size": 7.9, "mean_absolute_difference_in_changes_between_members_as_percent_of_their_mean_size": 23.0}, "one-shot HSE06 against r²SCAN+rVV10": {"on_each_member's_sign": {"agree": 3, "disagree": 0}, "on_each_pair's_order": {"agree": 3, "disagree": 0}, "mean_difference": -46.2, "mean_absolute_difference_as_percent_of_the_mean_size": 10.9, "mean_absolute_difference_in_changes_between_members_as_percent_of_their_mean_size": 23.8}, "HSE06 against r²SCAN+rVV10": {"on_each_member's_sign": {"agree": 3, "disagree": 0}, "on_each_pair's_order": {"agree": 3, "disagree": 0}, "mean_difference": -46.6, "mean_absolute_difference_as_percent_of_the_mean_size": 11.0, "mean_absolute_difference_in_changes_between_members_as_percent_of_their_mean_size": 24.4}}}, {"quantity": "the film's gap, in eV", "methods_and_checks": ["Single points, in VASP unless another code is named, on r²SCAN+rVV10 structures that the learned potential PET-MAD searched, at 0 K with static nuclei. One-shot HSE06 is HSE06's energy and levels on r²SCAN+rVV10's orbitals, without self-consistency. The crystals' ionisation energies in HSE06, one-shot or self-consistent, against 9 from photoemission on oxides and GaN: 7% off on average (our mark is 10%), and 3 are too large in size; the changes between them are 71% off (mark 50%), and 24 of 27 go the right way. This missed our marks. A search with twice the effort, from another seed, found a lower form, by over 0.02 J/m², in 3 of 34 films with an ending or moved ions that keep their phase. The largest gain was 0.09 J/m², or 8% of their mean surface energy. The records give the forms so found, but a film with no such start may have missed as much. With hydrogen on the faces, the levels depend on which of several nearly tied arrangements is lowest. In 33 of our first 94 watered films with several forms, those within 0.1 eV of each other differed by over 0.5 eV in the vacuum's step, and by up to 1.9 eV, or 30% of an ionisation energy. One-shot gaps are wider than self-consistent ones by 10% in TiO2, 32% in CeO2, and within 5% of them in our other compounds that had both."], "members": [{"member": "HfO2", "r²SCAN+rVV10": 3.9, "one-shot HSE06": 5.09, "HSE06": 5.02}, {"member": "ZrO2", "r²SCAN+rVV10": 3.52, "one-shot HSE06": 4.76, "HSE06": 4.71}, {"member": "Hf0.5Zr0.5O2", "r²SCAN+rVV10": 3.67, "one-shot HSE06": 4.93, "HSE06": 4.89}], "agreement": {"margin": 0.05, "all methods": {"on_each_member's_sign": {"agree": 3, "disagree": 0}, "on_each_pair's_order": {"agree": 3, "disagree": 0}}, "one-shot HSE06 against r²SCAN+rVV10": {"on_each_member's_sign": {"agree": 3, "disagree": 0}, "on_each_pair's_order": {"agree": 3, "disagree": 0}, "mean_difference": 1.23, "mean_absolute_difference_as_percent_of_the_mean_size": 33.3, "mean_absolute_difference_in_changes_between_members_as_percent_of_their_mean_size": 18.4}, "HSE06 against r²SCAN+rVV10": {"on_each_member's_sign": {"agree": 3, "disagree": 0}, "on_each_pair's_order": {"agree": 3, "disagree": 0}, "mean_difference": 1.18, "mean_absolute_difference_as_percent_of_the_mean_size": 31.8, "mean_absolute_difference_in_changes_between_members_as_percent_of_their_mean_size": 26.3}}}, {"quantity": "the crystal's ionisation energy through the film's faces, as their mean, in eV", "methods_and_checks": ["Single points, in VASP unless another code is named, on r²SCAN+rVV10 structures that the learned potential PET-MAD searched, at 0 K with static nuclei. One-shot HSE06 is HSE06's energy and levels on r²SCAN+rVV10's orbitals, without self-consistency. The crystals' ionisation energies in HSE06, one-shot or self-consistent, against 9 from photoemission on oxides and GaN: 7% off on average (our mark is 10%), and 3 are too large in size; the changes between them are 71% off (mark 50%), and 24 of 27 go the right way. This missed our marks. A search with twice the effort, from another seed, found a lower form, by over 0.02 J/m², in 3 of 34 films with an ending or moved ions that keep their phase. The largest gain was 0.09 J/m², or 8% of their mean surface energy. The records give the forms so found, but a film with no such start may have missed as much. With hydrogen on the faces, the levels depend on which of several nearly tied arrangements is lowest. In 33 of our first 94 watered films with several forms, those within 0.1 eV of each other differed by over 0.5 eV in the vacuum's step, and by up to 1.9 eV, or 30% of an ionisation energy. One-shot gaps are wider than self-consistent ones by 10% in TiO2, 32% in CeO2, and within 5% of them in our other compounds that had both."], "members": [{"member": "HfO2", "r²SCAN+rVV10": 6.82, "one-shot HSE06": 7.57, "HSE06": 7.53}, {"member": "ZrO2", "r²SCAN+rVV10": 6.7, "one-shot HSE06": 7.45, "HSE06": 7.42}, {"member": "Hf0.5Zr0.5O2", "r²SCAN+rVV10": 6.75, "one-shot HSE06": 7.5, "HSE06": 7.46}], "agreement": {"margin": 0.05, "all methods": {"on_each_member's_sign": {"agree": 3, "disagree": 0}, "on_each_pair's_order": {"agree": 2, "disagree": 0, "too_close_to_tell": 1}}, "one-shot HSE06 against r²SCAN+rVV10": {"on_each_member's_sign": {"agree": 3, "disagree": 0}, "on_each_pair's_order": {"agree": 2, "disagree": 0, "too_close_to_tell": 1}, "mean_difference": 0.75, "mean_absolute_difference_as_percent_of_the_mean_size": 11.1, "mean_absolute_difference_in_changes_between_members_as_percent_of_their_mean_size": 0.0}, "HSE06 against r²SCAN+rVV10": {"on_each_member's_sign": {"agree": 3, "disagree": 0}, "on_each_pair's_order": {"agree": 2, "disagree": 0, "too_close_to_tell": 1}, "mean_difference": 0.713, "mean_absolute_difference_as_percent_of_the_mean_size": 10.6, "mean_absolute_difference_in_changes_between_members_as_percent_of_their_mean_size": 8.3}}}, {"quantity": "the mean surface stress, in N/m", "methods_and_checks": ["Single points, in VASP unless another code is named, on r²SCAN+rVV10 structures that the learned potential PET-MAD searched, at 0 K with static nuclei. One-shot HSE06 is HSE06's energy and levels on r²SCAN+rVV10's orbitals, without self-consistency. It hasn't been checked against measurements. A search with twice the effort, from another seed, found a lower form, by over 0.02 J/m², in 3 of 34 films with an ending or moved ions that keep their phase. The largest gain was 0.09 J/m², or 8% of their mean surface energy. The records give the forms so found, but a film with no such start may have missed as much."], "members": [{"member": "HfO2", "r²SCAN+rVV10": 0.4}, {"member": "ZrO2", "r²SCAN+rVV10": 0.51}, {"member": "Hf0.5Zr0.5O2", "r²SCAN+rVV10": 0.37}]}, {"quantity": "the vacuum's level beside the polarisation's negative face, over that beside its positive one, in eV", "methods_and_checks": ["Single points, in VASP unless another code is named, on r²SCAN+rVV10 structures that the learned potential PET-MAD searched, at 0 K with static nuclei. One-shot HSE06 is HSE06's energy and levels on r²SCAN+rVV10's orbitals, without self-consistency. It hasn't been checked against measurements. A search with twice the effort, from another seed, found a lower form, by over 0.02 J/m², in 3 of 34 films with an ending or moved ions that keep their phase. The largest gain was 0.09 J/m², or 8% of their mean surface energy. The records give the forms so found, but a film with no such start may have missed as much. With hydrogen on the faces, the levels depend on which of several nearly tied arrangements is lowest. In 33 of our first 94 watered films with several forms, those within 0.1 eV of each other differed by over 0.5 eV in the vacuum's step, and by up to 1.9 eV, or 30% of an ionisation energy."], "members": [{"member": "HfO2", "r²SCAN+rVV10": 0.11, "r²SCAN": 0.1, "PBEsol": 0.06, "LDA": 0.05}, {"member": "ZrO2", "r²SCAN+rVV10": 0.24, "r²SCAN": 0.23, "PBEsol": 0.19, "LDA": 0.17}, {"member": "Hf0.5Zr0.5O2", "r²SCAN+rVV10": 0.02, "r²SCAN": 0.02, "PBEsol": -0.02, "LDA": -0.03}], "agreement": {"margin": 0.05, "all methods": {"on_each_member's_sign": {"agree": 1, "disagree": 0, "too_close_to_tell": 2}, "on_each_pair's_order": {"agree": 3, "disagree": 0}}, "r²SCAN against r²SCAN+rVV10": {"on_each_member's_sign": {"agree": 2, "disagree": 0, "too_close_to_tell": 1}, "on_each_pair's_order": {"agree": 3, "disagree": 0}, "mean_difference": -0.00667, "mean_absolute_difference_as_percent_of_the_mean_size": 5.4, "mean_absolute_difference_in_changes_between_members_as_percent_of_their_mean_size": 4.5}, "PBEsol against r²SCAN+rVV10": {"on_each_member's_sign": {"agree": 2, "disagree": 0, "too_close_to_tell": 1}, "on_each_pair's_order": {"agree": 3, "disagree": 0}, "mean_difference": -0.0467, "mean_absolute_difference_as_percent_of_the_mean_size": 37.8, "mean_absolute_difference_in_changes_between_members_as_percent_of_their_mean_size": 4.5}, "LDA against r²SCAN+rVV10": {"on_each_member's_sign": {"agree": 1, "disagree": 0, "too_close_to_tell": 2}, "on_each_pair's_order": {"agree": 3, "disagree": 0}, "mean_difference": -0.06, "mean_absolute_difference_as_percent_of_the_mean_size": 48.6, "mean_absolute_difference_in_changes_between_members_as_percent_of_their_mean_size": 9.1}}}, {"quantity": "the polar shift in the film's middle, as a percentage of the crystal's", "methods_and_checks": ["Single points, in VASP unless another code is named, on r²SCAN+rVV10 structures that the learned potential PET-MAD searched, at 0 K with static nuclei. One-shot HSE06 is HSE06's energy and levels on r²SCAN+rVV10's orbitals, without self-consistency. It hasn't been checked against measurements. A search with twice the effort, from another seed, found a lower form, by over 0.02 J/m², in 3 of 34 films with an ending or moved ions that keep their phase. The largest gain was 0.09 J/m², or 8% of their mean surface energy. The records give the forms so found, but a film with no such start may have missed as much. With hydrogen on the faces, the levels depend on which of several nearly tied arrangements is lowest. In 33 of our first 94 watered films with several forms, those within 0.1 eV of each other differed by over 0.5 eV in the vacuum's step, and by up to 1.9 eV, or 30% of an ionisation energy."], "members": [{"member": "HfO2", "r²SCAN+rVV10": 111.0}, {"member": "ZrO2", "r²SCAN+rVV10": 111.0}, {"member": "Hf0.5Zr0.5O2", "r²SCAN+rVV10": 111.0}]}]}